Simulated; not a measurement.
{"formula": "Ba2PtSnO6", "space_group": "R-3m", "property": "refractive index and optical absorption", "method": {"name": "r²SCAN by independent particles, moved to HSE06's gap, without excitons, local fields, phonons or spin–orbit coupling", "program": "dft", "known_error": "In our tests on 54 crystals with direct gaps over 1.2 eV, it missed the refractive index measured below the gap by 3% on average, while Abbe numbers were about a quarter too high, and absorption near the edge was often only half the measured."}, "notes": ["If p, d or f levels of Pt form a band edge, spin–orbit coupling mixes them, which can brighten a weak or forbidden transition, though not one that parity forbids, and can shrink the spread between polarisations.", "If this gap lies between the filled and the empty d levels of Pt, excitations within that shell can absorb light far below it.", "The onsets share the error of HSE06's gap. We have no test on such crystals, and in our tests on nine compounds of Pd, Pt or Ir without moments, none an oxide, fluoride or chloride, HSE06 missed the measured gap by 0.3 eV on average, either way.", "Coordinates of k are in the reciprocal axes of the conventional cell.", "The remaining notes are on the crystal's structure and ground state.", "In our tests on compounds of Rh, Ir, Pd, Pt or Au with oxygen or a halogen, the gap in r²SCAN was typically 30 to 50% narrower than HSE06's, which may itself be too wide."], "caution": "Some of these results are doubtful; see the notes after them.", "values": {"refractive_index_at_long_wavelengths": 2.17, "electronic_permittivity": 4.73, "refractive_index_at_589_nm": 2.26, "refractive_index_at_589_nm_by_polarisation": {"across c": 2.21, "along c": 2.36}, "birefringence_at_long_wavelengths": 0.123, "birefringence_at_589_nm": 0.152, "abbe_number": 16, "onset_of_direct_absorption_at_1_per_μm_eV": 3.0, "onset_above_band_gap_eV": 0.24, "onset_of_direct_absorption_at_10_per_μm_eV": 3.84, "direct_absorption_at_589_nm_per_μm": 0, "efficiency_of_an_ideal_solar_cell_0.5_μm_thick_by_direct_absorption_percent": 4.7}, "structure": {"cell": {"a": 5.838, "c": 29.654}, "sites": [["Ba", "6c", 0, 0, 0.1282], ["Ba", "6c", 0, 0, 0.2862], ["Pt", "3a", 0, 0, 0], ["Pt", "3b", 0, 0, 0.5], ["Sn", "6c", 0, 0, 0.4071], ["O", "18h", 0.1526, 0.8474, 0.4555], ["O", "18h", 0.1606, 0.8394, 0.0402]], "relaxed_in": "r²SCAN", "starting_structure": "a calculated one from the Alexandria database"}, "ground_state": {"method": "r²SCAN", "program": "dft", "energy_above_hull_meV_per_atom": 64, "magnetic_order": "none"}, "notes_on_the_results": {"notes": ["Every transition is moved up by 1.15 eV, which makes the least direct gap 2.78 eV, as in HSE06. That is also its band gap, to within 0.02 eV.", "The transition across r²SCAN's least direct gap, at the zone-boundary point k = (0, 0.5, 1), is forbidden or nearly so: its Kane energy 2|p|²/m is under 0.01 eV. The first transition at that point whose mean Kane energy is 1 eV or more lies 2.02 eV higher.", "Some polarisation reaches 1 per μm at 2.97 eV, and at 3.14 eV all of them do, a spread of 0.17 eV. By axis, it is first reached at 2.97 eV across c and 3.14 eV along c.", "Up to 10 eV, the mean ε₂, smoothed by 0.1 eV, has peaks of 4.3 at 5.7 eV, 6.9 at 7.5 eV and 4.1 at 9.1 eV.", "Sunlight (AM1.5G) offers 3.4 mA/cm² above the band gap of 2.76 eV, of which a film 500 nm thick on a mirror, with no reflection at its front, absorbs 2.1. With only the radiative loss of a perfect absorber with that gap, a film's efficiency would be 4.7%.", "Spin–orbit coupling, which is left out, narrows the least direct gap by 0.06 eV, and may move the onsets by as much. The Abbe number would be lower, with the edge so near to blue light."]}, "run_times": {"this_property": ["HSE06 single point (20 atoms, 32 k-points): 17 s on 16 vCPUs (AMD EPYC).", "r²SCAN single point with independent-particle optics (20 atoms, 64 k-points, 180 bands, k·p interpolation between the k-points): 66 s on 4 vCPUs (AMD EPYC).", "r²SCAN single point with independent-particle optics (20 atoms, 64 k-points, 1 k-point for the optics, 60 empty bands): 23 s on 4 vCPUs (AMD EPYC).", "Together these used 10 vCPU-minutes."]}}